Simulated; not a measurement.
{"formula": "Ge3Sb4O12", "space_group": "I-43d", "property": "refractive index and optical absorption", "method": {"name": "r²SCAN by independent particles, moved to HSE06's gap, without excitons, local fields, phonons or spin–orbit coupling", "program": "dft", "known_error": "In our tests on 54 crystals with direct gaps over 1.2 eV, it missed the refractive index measured below the gap by 3% on average, while Abbe numbers were about a quarter too high, and absorption near the edge was often only half the measured."}, "notes": ["If p, d or f levels of Sb form a band edge, spin–orbit coupling mixes them, which can brighten a weak or forbidden transition, though not one that parity forbids.", "Coordinates of k are in the reciprocal axes of the conventional cell.", "The remaining notes are on the crystal's structure and ground state.", "The gap in r²SCAN is typically 20 to 30% too narrow, by our tests."], "values": {"refractive_index_at_long_wavelengths": 1.94, "electronic_permittivity": 3.76, "refractive_index_at_589_nm": 1.99, "abbe_number": 28, "onset_of_direct_absorption_at_1_per_μm_eV": 4.83, "onset_above_band_gap_eV": 0.03, "onset_of_direct_absorption_at_10_per_μm_eV": 5.11, "direct_absorption_at_589_nm_per_μm": 0, "efficiency_of_an_ideal_solar_cell_0.5_μm_thick_by_direct_absorption_percent": 0.0}, "structure": {"cell": {"a": 10.553}, "sites": [["Ge", "12a", 0.375, 0, 0.25], ["Sb", "16c", 0.0979, 0.0979, 0.0979], ["O", "48e", 0.0337, 0.1189, 0.6786]], "relaxed_in": "r²SCAN", "starting_structure": "a calculated one from the Materials Project"}, "ground_state": {"method": "r²SCAN", "program": "dft", "energy_above_hull_meV_per_atom": 8, "magnetic_order": "none"}, "notes_on_the_results": {"notes": ["Every transition is moved up by 0.80 eV, which makes the least direct gap 4.83 eV, as in HSE06. The band gap in HSE06 is 4.80 eV, and without phonons nothing is absorbed between the two.", "The transition across r²SCAN's least direct gap, at a point near k = (0.8, 0, 0), is weak: its Kane energy 2|p|²/m is 0.21 eV, as a mean over polarisations. That is summed over the 2 transitions within about 0.03 eV of the lowest. The first transition at that point whose mean Kane energy is 1 eV or more lies 0.53 eV higher.", "Up to 12 eV, the mean ε₂, smoothed, has peaks of 4.0 at 5.6 eV, 6.3 at 7.2 eV and 3.4 at 9.3 eV.", "The onsets share the error of HSE06's gap. In our tests on crystals other than halides to which it gave 4 to 6 eV, HSE06 missed 14 measured band gaps by 0.4 eV on average, nearly always too narrow, and 28 edges of absorption by as much, either way."]}, "run_times": {"this_property": ["HSE06 single point with band energies (38 atoms, 2×2×2 k-mesh, bands at 3 k-points): 60 s on 16 vCPUs (AMD EPYC).", "r²SCAN single point with independent-particle optics, 2 runs (38 atoms, 3×3×3 k-mesh): 72 s (1 k-point for the optics, 68 empty bands) and 17 min (122 empty bands) on 4 vCPUs (AMD EPYC).", "Together these used 88 vCPU-minutes."]}}